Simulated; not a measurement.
{"formula": "DyVO4", "space_group": "I4_1/amd", "property": "Seebeck coefficient against doping and temperature", "of": {"carriers": "electrons"}, "method": {"name": "Boltzmann equation at a constant relaxation time, on r²SCAN's bands with spin–orbit coupling", "program": "VASP 6.6.1 and BoltzTraP2 26.3.1", "known_error": "In our only tests with gaps over 1 eV in r²SCAN, on three oxides and TiCoSb, whose gaps reach 2.2 eV, it fell short of all 14 measured coefficients, typically by a third."}, "notes": ["The bands are VASP's, with its own PAW files, since our DFT code can't give spin–orbit coupling with the PAW files that we made to hold 4f in the core. So their gap without the coupling can differ from the ground state's.", "BoltzTraP2 interpolated the bands from 112 k-points that symmetry leaves distinct, and misses further points near the edges by about 1 meV.", "Each mass is that of one parabolic band with as many electrons and the same conductivity or Seebeck coefficient.", "The values without an axis are for grains of all orientations side by side.", "While one sign of carrier conducts, the coefficient depends on how the relaxation time changes with energy, and not on its length. The second set of values has scattering in proportion to the density of states, which in doped crystals missed measurements by more, nearly always falling short, and sometimes had the wrong sign.", "The highest power factor is sought among the dopings of 10¹⁷ to 10²¹ per cm³ that give the coefficient the carriers' own sign, and leave the Fermi level within 0.5 eV of the gap.", "Doping only moves the Fermi level in the static crystal's bands, which is crude at 10²¹ per cm³. Phonon drag and polarons are left out, and whether the crystal can be so doped or so heated isn't calculated.", "The remaining notes are on the crystal's structure and ground state.", "Dy is calculated as trivalent, with its 4f electrons held in the core, so their moment and levels are left out. Its PAW file is pslibrary's, regenerated with an added f projector that was set by agreement with VASP.", "The gap in r²SCAN is usually too narrow, but the 4f levels that are left out, above all Pr's and Tb's, can really lie inside a wide gap, and make the real one narrower still."], "caution": "The crystal's structure or ground state is in some doubt; see the notes after the results.", "values": {"net_doping_per_cm3": [1e+18, 1e+19, 1e+20, 1e+21], "seebeck_coefficient_microvolt_per_K": {"300 K": [-515, -319, -140, -38], "600 K": [-607, -409, -218, -73], "900 K": [-661, -463, -269, -103]}, "seebeck_coefficient_with_scattering_by_density_of_states_microvolt_per_K": {"300 K": [-463, -269, -101, -15], "600 K": [-553, -356, -168, -33], "900 K": [-604, -406, -213, -52]}, "seebeck_coefficient_by_axis_microvolt_per_K": {"a": {"300 K": [-515, -319, -141, -38], "600 K": [-608, -410, -219, -75], "900 K": [-662, -464, -270, -104]}, "c": {"300 K": [-515, -319, -139, -36], "600 K": [-605, -408, -217, -71], "900 K": [-659, -461, -267, -102]}}, "conductivity_over_relaxation_time_1e18_per_ohm_m_s": {"300 K": [0.023, 0.23, 2.3, 19], "600 K": [0.022, 0.22, 2.1, 18], "900 K": [0.02, 0.2, 2.0, 17]}, "conductivity_over_relaxation_time_by_axis_1e18_per_ohm_m_s": {"a": {"300 K": [0.021, 0.21, 2.0, 17], "600 K": [0.019, 0.19, 1.9, 16], "900 K": [0.018, 0.18, 1.8, 15]}, "c": {"300 K": [0.028, 0.28, 2.7, 22], "600 K": [0.026, 0.26, 2.6, 21], "900 K": [0.024, 0.24, 2.4, 20]}}, "fermi_level_above_the_conduction_band_bottom_eV": {"300 K": [-0.09, -0.03, 0.06, 0.27], "600 K": [-0.24, -0.12, 0.02, 0.26], "900 K": [-0.41, -0.23, -0.04, 0.24]}, "conductivity_mass_in_electron_masses": {"300 K": [1.2, 1.2, 1.3, 1.5], "600 K": [1.3, 1.3, 1.3, 1.6], "900 K": [1.4, 1.4, 1.4, 1.7]}, "seebeck_mass_in_electron_masses": {"300 K": [1.2, 1.2, 1.2, 1.3], "600 K": [1.2, 1.2, 1.2, 1.3], "900 K": [1.2, 1.2, 1.2, 1.2]}, "highest_power_factor_over_relaxation_time_1e10_W_per_m_K2_s": {"300 K": 4.4, "600 K": 12, "900 K": 20}, "doping_at_that_power_factor_per_cm3": {"300 K": 1e+20, "600 K": 3e+20, "900 K": 5e+20}, "seebeck_coefficient_at_that_power_factor_microvolt_per_K": {"300 K": -138, "600 K": -140, "900 K": -149}, "gap_of_these_bands_eV": 3.33}, "structure": {"origin_choice": 2, "cell": {"a": 7.122, "c": 6.269}, "sites": [["Dy", "4a", 0, 0.75, 0.125], ["V", "4b", 0, 0.25, 0.375], ["O", "16h", 0, 0.066, 0.2008]], "relaxed_in": "r²SCAN", "starting_structure": "a measured one from the Crystallography Open Database"}, "ground_state": {"method": "r²SCAN", "program": "our DFT code", "energy_above_hull_meV_per_atom": 0, "magnetic_order_without_4f_moments": "none"}, "notes_on_the_results": {"notes": ["The bands have a gap of 3.33 eV, against a gap of 3.34 eV without spin–orbit coupling. The 4f electrons of Dy are held in the core. That leaves out their moments, which would scatter the carriers, and their levels, which may lie in the gap and trap them.", "Within 0.3 eV of their bottom, the conduction bands have minima at Γ (one valley).", "The remaining notes are on the crystal's structure and ground state.", "Learned potentials relaxed some other structures of this formula and put them higher, and DFT didn't calculate them, so one may still be lower."]}, "run_times": {"this_property": ["VASP, r²SCAN single point, 2 runs (12 atoms): 78 s (3×3×3 k-mesh, light settings) and 3.4 min (5×5×5 k-mesh) on 4 vCPUs (AMD EPYC).", "VASP, r²SCAN single point with band energies (12 atoms, 4×4×4 k-mesh, bands at 79 k-points): 11 min on 4 vCPUs (AMD EPYC).", "VASP, r²SCAN+SOC single point with band energies, 2 runs (12 atoms, 4×4×4 k-mesh): 13 min (bands at 36 k-points) and 16 min (bands at 104 k-points) on 16 vCPUs.", "BoltzTraP2, band interpolation and Boltzmann transport (12 atoms, 13 bands, 112 irreducible k-points): 5 s on 4 vCPUs (Intel Xeon).", "BoltzTraP2, band interpolation and search for valleys (12 atoms, 13 bands, 112 irreducible k-points): 2 s on 4 vCPUs (Intel Xeon).", "Together these used 8.8 vCPU-hours."]}}